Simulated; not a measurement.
{"formula": "C11H15NO4", "space_group": "P2_1", "property": "band gap", "method": {"name": "HSE06, without phonons or spin–orbit coupling, but for the values that name the coupling", "program": "dft", "known_error": "In our tests on crystals of molecules or rare-gas atoms, HSE06's gap was 2 to 4.6 eV narrower than our G₀W₀'s and 3.8 narrower than one measured band gap, though 0.3 above one edge of absorption."}, "notes": ["Coordinates of k are in the reciprocal axes of the conventional cell."], "structure": {"cell": {"a": 6.641, "b": 7.67, "c": 10.57, "beta": 98.99}, "sites": [["C", "2a", 0.0221, -0.0018, 0.057], ["C", "2a", 0.0624, 0.5959, 0.739], ["C", "2a", 0.108, 0.5, 0.8525], ["C", "2a", 0.1192, 0.195, 0.281], ["C", "2a", 0.2033, 0.0935, 0.0799], ["C", "2a", 0.2015, 0.5928, 0.6408], ["C", "2a", 0.2517, 0.1911, 0.1906], ["C", "2a", 0.2959, 0.6942, 0.2683], ["C", "2a", 0.3083, 0.0529, 0.7269], ["C", "2a", 0.4079, 0.6916, 0.1544], ["C", "2a", 0.4099, 0.0441, 0.6085], ["H", "2a", 0.0159, 0.4221, 0.0299], ["H", "2a", 0.0496, 0.2788, 0.4349], ["H", "2a", 0.2005, 0.5788, 0.2709], ["H", "2a", 0.2029, 0.8112, 0.2683], ["H", "2a", 0.2086, 0.9407, 0.7301], ["H", "2a", 0.2491, 0.4268, 0.8683], ["H", "2a", 0.2173, 0.1728, 0.7259], ["H", "2a", 0.307, 0.0907, 0.0102], ["H", "2a", 0.2997, 0.6784, 0.0662], ["H", "2a", 0.2993, 0.0526, 0.5211], ["H", "2a", 0.3592, 0.6858, 0.4641], ["H", "2a", 0.3909, 0.2665, 0.2074], ["H", "2a", 0.4924, 0.8137, 0.1512], ["H", "2a", 0.4728, 0.3093, 0.6051], ["H", "2a", 0.4996, 0.9253, 0.6076], ["O", "2a", 0.1682, 0.2948, 0.3863], ["O", "2a", 0.1561, 0.6958, 0.5445], ["O", "2a", 0.3536, 0.4952, 0.6552], ["O", "2a", 0.4566, 0.0465, 0.8398], ["N", "2a", 0.4459, 0.6931, 0.3892]], "relaxed_in": "r²SCAN+rVV10", "starting_structure": "a measured one from the Crystallography Open Database"}, "values": {"band_gap_eV": 4.47, "gap_type": "indirect, but nearly direct", "valence_top_at": "zone-boundary point k = (0.5, 0, −0.5)", "conduction_bottom_at": "zone-boundary point k = (0.5, 0, 0)", "least_direct_gap_eV": 4.49, "least_direct_gap_at": "zone-boundary point k = (0.5, 0, 0)", "band_gap_with_spin_orbit_eV": 4.47}, "ground_state": {"method": "r²SCAN+rVV10", "program": "dft", "energy_above_hull_meV_per_atom": 163, "band_gap_eV": 3.66, "magnetic_order": "none"}, "notes_on_the_results": {"notes": ["Spin–orbit coupling doesn't change the gap in r²SCAN on this structure, and so is taken not to change HSE06's.", "The remaining notes are on the crystal's structure and ground state.", "Its volume ends 6% smaller than in the measured structure from which it began. The calculation leaves out thermal and zero-point expansion."]}, "run_times": {"this_property": ["HSE06 single point with band energies (62 atoms, 12 k-points, bands at 6 k-points): 39 s on 16 vCPUs (Intel Xeon).", "r²SCAN single point, 2 runs (62 atoms): 9 s (24 k-points) and 22 s (80 k-points) on 16 vCPUs.", "r²SCAN single point with band energies, 2 runs (62 atoms, 24 k-points): 19 s (bands at 33 k-points) and 22 s (bands at 56 k-points) on 16 vCPUs (AMD EPYC).", "r²SCAN+SOC single point with band energies (62 atoms, 24 k-points, with a search for the band edges over many further k-points): 4.1 min on 16 vCPUs (Intel Xeon).", "Together these used 95 vCPU-minutes.", "Of these, the runs added for a study of the band edges with spin–orbit coupling (methods run: r²SCAN, r²SCAN+SOC) used 84 vCPU-minutes.", "A calculation may also rest on runs that weren't added for it."]}}